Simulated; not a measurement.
{"material": "amorphous Si₈₇Ca₁₃ oxynitride with 43% N", "nominal_atomic_percent": {"Ca": 5.12, "N": 26.06, "O": 34.55, "Si": 34.26}, "how_its_cells_were_made": "The learned potential PET-MAD-S 1.6 cooled 6 melts of about 100 atoms (starting temperature 3800 to 4100 K) at 84 to 89 K/ps, with its pressure corrected to DFT's, to 45% of their starting temperature, and then to 300 K in a few ps. VASP, in r²SCAN+rVV10 without spin, then relaxed each glass's atoms and volume at 0 K. Springs kept the hot anions from pairing. So fast a quench leaves more disorder than a real glass has, and the composition may really crystallise or unmix.", "cells": 6, "density": {"method": "The volume that VASP's r²SCAN+rVV10 gave after the learned potential's quench.", "known_error": "It was 4% from the measured density (root mean square) in 45 oxide glasses and dense films.", "g_per_cm3": 2.72}, "thermal_conductivity": {"method": "Calculated by the harmonic theory of Allen and Feldman, in r²SCAN+rVV10 without spin, by our plane-wave PAW DFT code. That relaxed each cell's atoms again at its volume, to 0.003 eV/Å, and found its force constants by perturbation theory, at 500 eV and Γ. They were interpolated to 4×4×4 wavevectors, with the long-ranged forces of the Born charges. A mode's diffusivity sums its couplings to the others by the heat flux, and we gave that sum's delta function a Gaussian's standard deviation of 1.6 meV, which is four spacings of the lower half of the modes. The modes have Bose–Einstein statistics, and the structure is frozen at every temperature. Anharmonicity, the long free paths of sound waves, any electrons' heat and a film's interfaces are left out.", "known_error": "It usually reads low, and it failed its check on films. For about 55 bulk oxide glasses at room temperature, it gave a median 0.8 of the measured value, and 0.65 to 1.1 for eight in ten. About a quarter of those were measured as diffusivities, which we multiplied by our own heat capacities. For 19 oxide and nitride films the median was 0.8 too, but that range was 0.5 to 1.6, and it predicted the changes between one laboratory's films no better than assuming none. In–Zn and In–Ga–Zn oxides read 0.45 to 0.75, and no oxide of Hf or Zr could be checked. Other temperatures are nearly unchecked, and the cold values can be much lower still, as Si₃N₄'s was at 100 K.", "numerical_tests": "In tests on three to fourteen oxide cells each, other k-points, a higher cutoff or HSE06 moved the value at 300 K by under 2%. Twice the atoms moved Al₂O₃'s by 2%, and SiO₂'s by −1 ± 8%. VASP's force constants, with our own sum, agreed within 3% in two cells.", "at_300_k_w_per_m_k": 0.995, "its_standard_error_over_the_cells": 0.04, "by_cell_at_300_k_w_per_m_k": {"1": 1.13, "2": 0.938, "3": 0.945, "4": 0.899, "5": 0.985, "6": 1.08}, "thermal_diffusivity_at_300_k_mm2_per_s": 0.515, "by_temperature_w_per_m_k": {"100 K": 0.421, "150 K": 0.632, "200 K": 0.789, "250 K": 0.906, "300 K": 0.995, "400 K": 1.12, "500 K": 1.19, "600 K": 1.24}}, "minimum_thermal_conductivity": {"method": "Cahill and Pohl's formula, for comparison, with the speeds of sound from Voigt's averages of VASP's r²SCAN+rVV10 elastic constants. For those a learned potential proposed how the ions follow a strain.", "known_error": "For about 75 oxides and nitrides, the value at 300 K was a median 1.0 times the measured one, and 0.7 to 1.6 for eight in ten. Such cells' Young's moduli average about a fifth under the measured ones, so the speeds are probably a tenth low.", "longitudinal_and_transverse_speeds_km_per_s": [7.44, 4.35], "at_300_k_w_per_m_k": 1.3, "at_high_temperature_w_per_m_k": 1.6}, "thermodynamics": {"method": "Our harmonic sums over the same r²SCAN+rVV10 modes of our DFT code, at constant volume.", "known_error": "They weren't checked against measurements. They leave out anharmonicity, expansion, the glass transition and the configurational entropy.", "heat_capacity_j_per_g_k": {"100 K": 0.223, "150 K": 0.372, "200 K": 0.503, "250 K": 0.615, "300 K": 0.708, "400 K": 0.849, "500 K": 0.942, "600 K": 1.01}, "vibrational_entropy_at_300_k_j_per_k_and_mole_of_atoms": 12.8, "zero_point_energy_mev_per_atom": 103.0}, "vibrations": {"method": "Our sums over the same harmonic r²SCAN+rVV10 modes and Allen–Feldman diffusivities of our DFT code, with the cells pooled. A participation ratio is 1 where all atoms share a mode's energy equally.", "known_error": "They weren't checked against measurements. In four cells of various glasses, VASP's wavenumbers agreed within about 5 cm⁻¹ (root mean square). So small a cell describes the lowest band poorly, and overstates a localised mode's participation ratio.", "columns": ["per cent of the modes", "their mean diffusivity in mm²/s", "per cent of the conductivity at 300 K", "their mean participation ratio at Γ", "per cent of the infrared intensity at Γ, by the Born charges of every cell"], "by_wavenumber_per_cm": {"0 to 100": [3.5, 1.002, 11.2, 0.22, 0.3], "100 to 200": [11.1, 0.698, 24.3, 0.36, 1.3], "200 to 300": [12.2, 0.608, 21.5, 0.45, 1.8], "300 to 400": [13.2, 0.518, 17.8, 0.48, 4.1], "400 to 500": [11.8, 0.42, 11.3, 0.46, 7.9], "500 to 600": [7.3, 0.324, 4.5, 0.39, 4.8], "600 to 700": [6.4, 0.314, 3.1, 0.33, 4.6], "700 to 800": [8.2, 0.243, 2.4, 0.3, 10.4], "800 to 900": [7.2, 0.195, 1.3, 0.23, 18.6], "900 to 1000": [6.8, 0.192, 1.0, 0.19, 21.2], "1000 to 1100": [6.4, 0.25, 0.9, 0.18, 14.8], "1100 to 1200": [4.7, 0.247, 0.5, 0.12, 8.0], "1200 to 1300": [1.0, 0.134, 0.0, 0.05, 1.7], "1300 to 1400": [0.1, 0.078, 0.0, 0.02, 0.4], "1400 to 1500": [0.1, 0.076, 0.0, 0.02, 0.3]}}, "dielectric_response": {"method": "Perturbation theory in r²SCAN+rVV10 by our DFT code, on a shifted 2×2×2 mesh, with the ions' part from the harmonic modes at Γ. One soft mode can dominate that part in a cell, so these are medians over every cell.", "known_error": "These weren't themselves checked against measurements. In 356 oxide cells both constants were a median 2% above those of a method in VASP, whose static constant erred by about 25% against measured oxides. That one was 1.6 to 1.8 times too high for five of nine films with much La or Zr, and only 0.4 to 0.6 of the four highest measured constants, those of Nb₂O₅, SrTa₂O₆, LaLuO₃ and a bismuth borate.", "electronic_dielectric_constant": 3.04, "static_dielectric_constant": 7.41, "mean_born_charges_e": {"Ca": 2.39, "N": -2.19, "O": -1.85, "Si": 3.15}}, "run_times": ["r²SCAN+rVV10 relaxation, perturbation theory with a field and Allen–Feldman sums in our DFT code, 6 runs (99 to 102 atoms): 352 to 468 s each on 16 vCPUs (AMD EPYC, Intel Xeon)."]}